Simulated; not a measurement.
{"formula": "CsNa2SbO4", "space_group": "I-42m", "property": "Mössbauer parameters", "of": {"nucleus": "121Sb"}, "method": {"name": "r²SCAN", "program": "dft", "known_error": "In our tests its isomer shifts missed 16 measured ones by 0.5 mm/s on average, and its quadrupole couplings missed 83 measured ones of various elements, three of them Sb's, by 10% in the median."}, "notes": ["The parameters are for atoms at rest. Velocities are for the γ ray of 37.13 keV. The coupling is eQVzz, for the ground level's tabulated quadrupole moment Q of −543 mb (Stone, IAEA, INDC(NDS)-0833, 2021).", "The isomer shift is against InSb, from the density at the nucleus by a straight line that is fitted to the measured shifts of 16 sites. In our tests that line put InSb itself at +0.47 mm/s, and not at zero. How well it ranks similar crystals hasn't been tested.", "Spin–orbit coupling is left out, which can move the gradients at and beside Sb. In our tests it moved some heavy elements' by next to nothing, and Bi's in Bi₂Se₃ by over half.", "The remaining notes are on the crystal's structure and ground state.", "The gap in r²SCAN is typically 20 to 30% too narrow, by our tests."], "values": {"sites": {"Sb": {"isomer_shift_mm_per_s": 6.13, "quadrupole_coupling_mm_per_s": 0.86, "Vzz_1e21_V_per_m2": -1.96, "asymmetry": 0, "Vzz_axis": "along c"}}}, "structure": {"cell": {"a": 6.032, "c": 7.985}, "sites": [["Cs", "2a", 0, 0, 0], ["Na", "4d", 0, 0.5, 0.25], ["Sb", "2b", 0, 0, 0.5], ["O", "8i", 0.1794, 0.1794, 0.3615]], "relaxed_in": "r²SCAN", "starting_structure": "a calculated one from the Alexandria database"}, "ground_state": {"method": "r²SCAN", "program": "dft", "energy_above_hull_meV_per_atom": 75, "magnetic_order": "none"}, "notes_on_the_results": {"notes": ["By Löwdin's projections, Sb's valence shell holds 1.03 s and 1.88 p electrons, of which the p orbital along the axis of Vzz holds 0.62 electrons, and the two across it 0.63 each on average. These counts move charge from anions to cations, so they compare only between sites with like neighbours, and to about 0.03 electron. In our tests an imbalance of under 0.2 electron followed the gradient poorly. In a few test crystals an s electron was worth about −19 mm/s of shift, and a p electron +1."]}, "run_times": {"this_property": ["r²SCAN single point with electric field gradients (8 atoms, 7×7×7 k-mesh): 11 s on 4 vCPUs (Intel Xeon).", "r²SCAN single point (8 atoms, 7×7×7 k-mesh): 26 s on 4 vCPUs (Intel Xeon).", "Together these used 2.5 vCPU-minutes."]}}